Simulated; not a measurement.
{"formula": "PdBr3", "space_group": "C2/c", "property": "electric field gradients and quadrupole couplings", "method": {"name": "r²SCAN+rVV10", "program": "dft", "known_error": "In our tests on 74 crystals, 83 quadrupole couplings of various elements lay typically 10% from the measured ones, and within 25% four times in five, though small ones can be far off."}, "notes": ["The gradients are for atoms at rest. Vzz is the tensor's principal value of largest size. A coupling is the size of eQVzz/h, for the isotope's tabulated quadrupole moment Q (Stone, IAEA, INDC(NDS)-0833, 2021). A site's number counts its element's sites in the structure's order."], "caution": "Some of these results are doubtful; see the notes after them.", "structure": {"cell": {"a": 6.276, "b": 11.047, "c": 12.227, "beta": 100.75}, "sites": [["Pd", "4c", 0.25, 0.25, 0], ["Pd", "4e", 0, 0.5885, 0.25], ["Br", "8f", 0.1111, 0.2484, 0.6203], ["Br", "8f", 0.1312, 0.4287, 0.1367], ["Br", "8f", 0.1417, 0.0929, 0.1227]], "relaxed_in": "r²SCAN+rVV10", "starting_structure": "a guess, made by putting other elements into another crystal's structure, and relaxing or resizing it with learned potentials"}, "values": {"sites": {"Pd1": {"Vzz_1e21_V_per_m2": null}, "Pd2": {"Vzz_1e21_V_per_m2": null}, "Br1": {"Vzz_1e21_V_per_m2": -44.6, "asymmetry": 0.3, "Vzz_axis": "at 90° to its shortest bond (to Pd)", "isotope": "79Br", "quadrupole_coupling_size_MHz": 333, "highest_NQR_line_MHz": 169}, "Br2": {"Vzz_1e21_V_per_m2": 73.5, "asymmetry": 0.08, "Vzz_axis": "towards a neighbouring Pd", "isotope": "79Br", "quadrupole_coupling_size_MHz": 549, "highest_NQR_line_MHz": 275}, "Br3": {"Vzz_1e21_V_per_m2": -47.9, "asymmetry": 0.21, "Vzz_axis": "at 90° to its shortest bond (to Pd)", "isotope": "79Br", "quadrupole_coupling_size_MHz": 357, "highest_NQR_line_MHz": 180}}}, "ground_state": {"method": "r²SCAN+rVV10", "program": "dft", "energy_above_hull_meV_per_atom": 0, "magnetic_order": "none"}, "notes_on_the_results": {"notes": ["In 10²¹ V/m², Vzz comes out as −10.9 (asymmetry 0.13) at Pd1 and +3.53 (asymmetry 0.21) at Pd2. That isn't given as a value, since it's what is left of large parts that cancel, on which our codes have disagreed.", "By Löwdin's projections, Br1's p orbital along the axis of Vzz holds 1.96 electrons, and the two across it 1.62 each on average; Br2's p orbital along the axis of Vzz holds 1.38 electrons, and the two across it 1.96 each on average; Br3's p orbital along the axis of Vzz holds 1.97 electrons, and the two across it 1.59 each on average. These counts move charge from anions to cations, so they compare only between sites with like neighbours, and to about 0.03 electron. In our tests such counts followed large changes of a gradient, but not always those of about 10%.", "The remaining notes are on the crystal's structure and ground state.", "In r²SCAN+rVV10, a gap as narrow as this crystal's is often half the real one, or less."]}, "run_times": {"this_property": ["r²SCAN+rVV10 single point with electric field gradients (16 atoms, 108 k-points): 13 s on 16 vCPUs (Intel Xeon).", "r²SCAN+rVV10 single point (16 atoms, 108 k-points): 18 s on 16 vCPUs (Intel Xeon).", "Together these used 8.3 vCPU-minutes."]}}